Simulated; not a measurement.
{"formula": "La6SbAs5", "space_group": "C2/m", "property": "plasma frequency and Fermi velocity", "method": {"name": "r²SCAN+rVV10", "program": "The DFT code and BoltzTraP2 26.3.1", "known_error": "In our tests on 28 metals, its plasma frequencies missed the measured ones by 13% in the median and were mostly too high, most of all in the magnets Fe and FeSn, at 1.7 and 2.6 times the measured."}, "notes": ["BoltzTraP2 interpolated the bands from 3681 irreducible k-points. The sums over the Fermi surface are at 300 K, without spin–orbit coupling. The plasma frequency is Drude's, unscreened. All electrons are taken to have one mean free path λ, which isn't calculated. Correlations that make electrons heavier are left out."], "caution": "Some of these results are doubtful; see the notes after them.", "values": {"plasma_frequency_eV": 0.5, "rms_fermi_velocity_1e5_m_per_s": 3.04, "resistivity_times_mean_free_path_1e-16_ohm_m2": 663, "lowest_plasma_frequency_eV": 0.49, "highest_plasma_frequency_eV": 0.5, "resistivity_times_mean_free_path_along_best_axis_1e-16_ohm_m2": 655, "resistivity_times_mean_free_path_along_worst_axis_1e-16_ohm_m2": 666}, "structure": {"cell": {"a": 7.641, "b": 13.228, "c": 7.636, "beta": 109.47}, "sites": [["La", "4i", 0.2574, 0, 0.745], ["La", "8j", 0.2439, 0.3287, 0.7457], ["Sb", "2a", 0, 0, 0], ["As", "2d", 0, 0.5, 0.5], ["As", "4g", 0, 0.3332, 0], ["As", "4h", 0, 0.1648, 0.5]], "relaxed_in": "r²SCAN+rVV10", "starting_structure": "a calculated one from the Alexandria database"}, "ground_state": {"method": "r²SCAN+rVV10", "program": "dft", "energy_above_hull_meV_per_atom": 14, "magnetic_order": "none"}, "notes_on_the_results": {"notes": ["The plasma frequency is 0.50 eV at 4° from [10−1] and 0.49 across that direction, with a root mean square of 0.50. On their own k-mesh, these sums have 0.031 states per eV and atom at the Fermi level.", "The resistivity times λ is 655 × 10⁻¹⁶ Ω m² along [10−1], 666 along [101] and 666 along b, with a harmonic mean of 663.", "In this method it has few carriers, whose number rests on a slight overlap of the bands, so these figures are only rough.", "The remaining notes are on the crystal's structure and ground state.", "The ground state's bands, in r²SCAN+rVV10, touch or overlap only slightly, and that functional can close a real gap."]}, "run_times": {"this_property": ["r²SCAN+rVV10 single point with band energies, 10 runs (12 atoms, 5×5×5 k-mesh): from 20 s (bands at 68 k-points) to 2.4 min (bands at 1,840 k-points) on 16 vCPUs, summing to 8.7 min.", "BoltzTraP2, band interpolation and Boltzmann transport, 4 runs (12 atoms, 5 bands): from 3 s (68 irreducible k-points) to 7 s (1,241 irreducible k-points) on 4 vCPUs (Intel Xeon), summing to 16 s.", "BoltzTraP2, band interpolation and Boltzmann transport (12 atoms, 5 bands, 3,681 irreducible k-points): 32 s on 32 vCPUs (Intel Xeon).", "Together these used 2.6 vCPU-hours."]}}